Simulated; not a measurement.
{"formula": "C13H11NSSe", "space_group": "P-1", "property": "refractive index and optical absorption", "method": {"name": "r²SCAN+rVV10 by independent particles, moved to HSE06's gap, without excitons, local fields, phonons or spin–orbit coupling", "program": "dft", "known_error": "In our tests on three crystals of molecules or rare-gas atoms the refractive index was 6 to 9% too high, partly because their relaxed cells are denser than the measured ones."}, "notes": ["Local fields, which are strong in a molecule or a molecular ion, would lower the index most along its bonds, and can halve the birefringence.", "The onsets rest on HSE06's gap, which is too narrow in such crystals, and leave out excitons, which lower a real edge and so take back much of that error, or reverse it. In our two tests, that gap lay 0.3 and 0.4 eV above the measured edge of absorption.", "Coordinates of k are in the reciprocal axes of the conventional cell.", "The remaining notes are on the crystal's structure and ground state.", "In a crystal of molecules, the gap in r²SCAN+rVV10 was typically 35 to 45% narrower than by G₀W₀ in our tests."], "values": {"refractive_index_at_long_wavelengths": 1.96, "electronic_permittivity": 3.82, "refractive_index_at_589_nm": 2.06, "refractive_index_at_589_nm_by_polarisation": {"at 40° from a": 1.67, "at 52° from c": 2.15, "at 38° from b": 2.3}, "birefringence_at_long_wavelengths": 0.499, "birefringence_at_589_nm": 0.631, "abbe_number": 10, "onset_of_direct_absorption_at_1_per_μm_eV": 3.05, "onset_above_band_gap_eV": 0.03, "onset_of_direct_absorption_at_10_per_μm_eV": 3.12, "direct_absorption_at_589_nm_per_μm": 0, "efficiency_of_an_ideal_solar_cell_0.5_μm_thick_by_direct_absorption_percent": 3.9}, "structure": {"cell": {"a": 8.553, "b": 8.679, "c": 9.138, "alpha": 75.76, "beta": 70.74, "gamma": 62.7}, "sites": [["C", "2i", 0.1215, 0.1902, 0.4589], ["C", "2i", 0.1222, 0.0655, 0.5956], ["C", "2i", 0.1312, 0.9571, 0.708], ["C", "2i", 0.1865, 0.3298, 0.8052], ["C", "2i", 0.1897, 0.4803, 0.8238], ["C", "2i", 0.2282, 0.1835, 0.9179], ["C", "2i", 0.2333, 0.4908, 0.9561], ["C", "2i", 0.2722, 0.6548, 0.0932], ["C", "2i", 0.2729, 0.189, 0.0471], ["C", "2i", 0.2757, 0.3427, 0.071], ["C", "2i", 0.3153, 0.517, 0.2153], ["C", "2i", 0.3164, 0.3605, 0.2024], ["C", "2i", 0.3598, 0.7543, 0.3367], ["H", "2i", 0.0364, 0.3242, 0.4862], ["H", "2i", 0.0768, 0.1646, 0.372], ["H", "2i", 0.1473, 0.8565, 0.806], ["H", "2i", 0.1549, 0.3216, 0.7026], ["H", "2i", 0.1617, 0.5933, 0.7372], ["H", "2i", 0.2267, 0.0652, 0.9004], ["H", "2i", 0.2228, 0.8538, 0.3378], ["H", "2i", 0.2684, 0.7797, 0.0997], ["H", "2i", 0.3094, 0.075, 0.1319], ["H", "2i", 0.4036, 0.7662, 0.4311], ["H", "2i", 0.4559, 0.768, 0.2268], ["N", "2i", 0.2334, 0.6429, 0.9703], ["Se", "2i", 0.3756, 0.1703, 0.3639], ["S", "2i", 0.3655, 0.538, 0.3786]], "relaxed_in": "r²SCAN+rVV10", "starting_structure": "a measured one from the Crystallography Open Database"}, "ground_state": {"method": "r²SCAN+rVV10", "program": "dft", "energy_above_hull_meV_per_atom": 273, "magnetic_order": "none"}, "notes_on_the_results": {"notes": ["Every transition is moved up by 0.72 eV, which makes the least direct gap 3.05 eV, as in HSE06. The band gap in HSE06 is 3.02 eV, and without phonons nothing is absorbed between the two.", "The transition across r²SCAN+rVV10's least direct gap, at the zone-boundary point k = (0.5, 0.5, 0.5), is weak: its Kane energy 2|p|²/m is 0.27 eV, as a mean over polarisations. The first transition at that point whose mean Kane energy is 1 eV or more lies 1.05 eV higher. But absorption is strong just above that gap, so the transition across the least direct gap doesn't describe the edge.", "Some polarisation reaches 1 per μm at 3.05 eV, and at 3.41 eV all of them do, a spread of 0.36 eV. The first polarisation lies at 22° from b and the last at 35° from a, 89° apart.", "Up to 10 eV, the mean ε₂, smoothed by 0.1 eV, has 6 peaks, of which the lowest in energy and the most prominent are 2.5 at 3.4 eV, 5.0 at 4.6 eV, 3.1 at 6.3 eV and 2.6 at 9.2 eV.", "Sunlight (AM1.5G) offers 1.8 mA/cm² above the band gap of 3.02 eV, of which a film 500 nm thick on a mirror, with no reflection at its front, absorbs 1.6. With only the radiative loss of a perfect absorber with that gap, a film's efficiency would be 3.9%."]}, "run_times": {"this_property": ["HSE06 single point with band energies (54 atoms, 3×3×3 k-mesh, bands at 8 k-points): 52 s on 32 vCPUs (Intel Xeon).", "r²SCAN+rVV10 single point with independent-particle optics (54 atoms, 36 k-points, 224 bands, k·p interpolation between the k-points): 2.2 min on 16 vCPUs (Intel Xeon).", "r²SCAN+rVV10 single point with independent-particle optics (54 atoms, 36 k-points, 1 k-point for the optics, 71 empty bands): 33 s on 16 vCPUs (Intel Xeon).", "Together these used 71 vCPU-minutes."]}}